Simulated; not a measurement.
{"formula": "C14H12Ag2N8S2", "space_group": "Aea2", "property": "point defect", "of": {"defect": "S vacancy"}, "method": {"name": "HSE06 supercell at one k-point, with the atoms held where r²SCAN+rVV10 left them after a search in PBEsol, and corrected for its size", "program": "VASP 6.6.1, with our DFT code for the band gap and the permittivities, and pydefect 0.10.1 for the correction", "known_error": "Seven anion vacancies' levels were 0.5 eV from measured ones on average."}, "notes": ["VASP then ran HSE06 on one of the defect's structures and on the perfect cell, with the atoms held. Those are the states that were stable in r²SCAN or might become so, and the hybrid hasn't tested any other charge. The valence-band top is the perfect cell's highest level, moved by r²SCAN's step from its k-point to the true top, and the gap of 2.6 eV is HSE06's by our DFT code.", "The remaining notes are on the crystal's structure and ground state.", "r²SCAN+rVV10 puts Cu's and Ag's filled d levels too high, so such a compound's gap is typically 0.6 to 1.1 eV too narrow, and can close."], "caution": "Some of these results are doubtful; see the notes after them.", "values": {"host_band_gap_eV": 2.56, "stable_charges": [0], "transition_levels": []}, "structure": {"cell": {"a": 12.312, "b": 21.128, "c": 6.595}, "sites": [["Ag", "8b", 0.2194, 0.2375, -0.0183], ["C", "8b", 0.0303, 0.2167, 0.3424], ["C", "8b", 0.0992, 0.4238, 0.6109], ["C", "8b", 0.1241, 0.3623, 0.553], ["C", "8b", 0.1347, 0.496, 0.1491], ["C", "8b", 0.1598, 0.059, 0.7381], ["C", "8b", 0.1953, 0.3853, 0.078], ["C", "8b", 0.2208, 0.4485, 0.1238], ["N", "8b", 0.0396, 0.4782, 0.0889], ["N", "8b", 0.0504, 0.2548, 0.8632], ["N", "8b", 0.1759, 0.4669, 0.6461], ["N", "8b", 0.2277, 0.3428, 0.5415], ["H", "8b", 0.0153, 0.4383, 0.631], ["H", "8b", 0.0614, 0.3282, 0.5173], ["H", "8b", 0.1096, 0.0952, 0.6666], ["H", "8b", 0.1115, 0.3696, 0.0712], ["H", "8b", 0.1421, 0.059, 0.9008], ["H", "8b", 0.2457, 0.0695, 0.7204], ["S", "8b", 0.1403, 0.1741, 0.3028]], "relaxed_in": "r²SCAN+rVV10", "starting_structure": "a measured one from the Crystallography Open Database"}, "ground_state": {"method": "r²SCAN+rVV10", "program": "our DFT code", "energy_above_hull_meV_per_atom": 279, "magnetic_order": "none"}, "notes_on_the_results": {"notes": ["Charges from +2 to −2 were calculated, in a supercell of 152 atoms whose images lie 11.1 Å apart. There, at one mean-value k-point, away from Γ, VASP relaxed seven defect structures with PBEsol, and then, with r²SCAN+rVV10, the best at each charge that the defect held. A relaxation stops, often at its first step in the second functional, once it is predicted to gain under 4 meV more in the first or 8 meV in the second, and that gain is counted. One that runs out of steps may have up to 50 meV left. The size correction (after Kumagai and Oba) uses a static permittivity taken as 4.1 to 5.2 by axis. In our DFT code's perturbation theory with r²SCAN a polar vibration is too near zero in frequency to fix the permittivity, and that vibration is taken as real and very soft.", "The defect is neutral at every Fermi level, with no level found in the gap. No positive state was found to be stable in the gap. No negative state was found to be stable in the gap.", "Counting from the valence-band top, the study from r²SCAN+rVV10's energies, in the same gap, has no level in the gap.", "At a charge of 0, its nearest C (at first 1.65 Å away) moves about 0.35 Å inwards.", "HSE06 often makes so wide a gap too narrow, by a few tenths of an eV or, in the widest, by over 2 eV, so levels may lie further from one edge or both than is given, and one just inside the true gap may be missed.", "The remaining notes are on the crystal's structure and ground state.", "Its volume ends 8% smaller and its cell's c ends 6% shorter than in the measured structure from which it began."]}, "run_times": {"this_property": ["Our DFT code, r²SCAN single point, 2 runs (76 atoms): 12 s (12 k-points) and 24 s (48 k-points) on 16 vCPUs (AMD EPYC).", "Our DFT code, r²SCAN single point with band energies, 3 runs (76 atoms): from 19 s (12 k-points, bands at 9 k-points) to 30 s (12 k-points, bands at 35 k-points) on 16 vCPUs, summing to 78 s.", "Our DFT code, HSE06 single point (76 atoms, 12 k-points): 3.8 min on 32 vCPUs (Intel Xeon).", "Our DFT code, r²SCAN DFPT Γ-point phonons, permittivity and Born charges with their ground state (76 atoms, 24 k-points, further k-points of its own for the field's response): 14 min on 16 vCPUs (Intel Xeon).", "pydefect, finite-size charge corrections, 6 runs: 2 to 4 s each on 4 vCPUs (Intel Xeon), summing to 15 s.", "Its runs, timed or not, include those on the perfect crystal, and the semilocal search for the defect's structures."]}}